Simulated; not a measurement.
{"formula": "Cs3KOs2O8", "space_group": "P-3m1", "property": "relaxed structure and formation energy", "method": {"name": "r²SCAN", "program": "dft", "known_error": "On oxides and halides in our tests, it missed measured formation enthalpies by 0.07 eV per atom and volumes by 1% on average. Its competing phases and elements may have used any of our builds. Put on one zero, their energies agreed within 0.13 meV per atom in nine of ten, but about one magnetic run in fifty ended in another state."}, "notes": ["A learned potential took the relaxation's first steps, and DFT finished it. No distortion of lower symmetry was looked for, except any that an order of spins or orbitals brings, so the crystal may be unstable against one.", "The values with spin–orbit coupling rest on a further run, with no atom moved and the spins started along c. All the others leave it out.", "The hull is built from a list of measured and predicted phases of these elements, in the same method. Most of those were relaxed by a learned potential and then loosely by DFT, which in a few left the potential's cell as it was.", "In our tests the cohesive energies of 22 transition metals missed by 0.4 eV per atom on average, and a compound carries its elements' errors in proportion.", "A label such as Cs1 counts that element's sites, in the structure's order.", "The formation energy is relative to bcc Cs, bcc K, hcp Os and O₂ molecules.", "Our list of phases has no other structure of this formula, so none was compared.", "Its gap is called direct or indirect in the zone of the magnetic cell, which is twice as large as the crystal's primitive cell and folds its bands.", "With spin–orbit coupling a gap in r²SCAN is usually too narrow, so it needn't be nearer the real one than the gap without.", "The magnetic orders were compared without spin–orbit coupling, which is strong on Os, and can change which is lowest.", "r²SCAN can choose the wrong magnetic order, or give one to a crystal that really has none."], "caution": "Some of these results are doubtful; see the notes after them.", "values": {"formation_energy_eV_per_atom": -1.531, "energy_above_hull_meV_per_atom": 20, "cohesive_energy_eV_per_atom": 4.52, "band_gap_eV": 1.29, "gap_is_direct": false, "least_direct_gap_eV": 1.33, "density_g_per_cm3": 5.2, "volume_Å3_per_atom": 21.59, "magnetic_order": "antiferromagnetic", "kind_of_order_is_decided_in_this_method": true, "net_moment_μB_per_formula_unit": 0.0, "formation_energy_with_spin_orbit_eV_per_atom": -1.532, "band_gap_with_spin_orbit_eV": 1.16, "dimensions_of_bonding": 3, "is_polar": false, "nearest_neighbours_Å": {"Os–O": 1.77, "K–O": 2.69, "Cs–O": 2.9}, "neighbours": {"Cs1": "12 O (6 at 3.23 and 6 at 3.72 Å)", "Cs2": "10 O (1 at 2.90, 6 at 3.25 and 3 at 3.46 Å)", "K": "6 O at 2.69 Å [KO₆ octahedron, angles 83 to 97°]", "Os": "4 O (1 at 1.77 and 3 at 1.80 Å) [OsO₄ tetrahedron, angles 105 to 113°]", "O1": "1 Os at 1.77 Å and 4 Cs (1 at 2.90 and 3 at 3.72 Å)", "O2": "1 Os at 1.80 Å, 1 K at 2.69 Å and 4 Cs (1 at 3.23, 2 at 3.25 and 1 at 3.46 Å)"}, "shortest_distances_of_other_pairs_Å": {"Cs–Os": 3.76, "Cs–K": 3.94}, "lowest_mixture_of_other_formulas": [{"formula": "Cs2OsO4", "space_group": "Pnma", "share_of_atoms": 0.75, "formation_energy_eV_per_atom": -1.543, "structure_is_from": "our own calculations"}, {"formula": "K2OsO4", "space_group": "Amm2", "share_of_atoms": 0.25, "formation_energy_eV_per_atom": -1.574, "structure_is_from": "our own calculations"}], "energy_above_that_mixture_meV_per_atom": 20}, "structure": {"cell": {"a": 6.438, "c": 8.422}, "sites": [["Cs", "1a", 0, 0, 0], ["Cs", "2d", "1/3", "2/3", 0.3438], ["K", "1b", 0, 0, 0.5], ["Os", "2d", "1/3", "2/3", 0.7897], ["O", "2d", "1/3", "2/3", 0.9994], ["O", "6i", 0.185, 0.815, 0.7044]], "relaxed_in": "r²SCAN", "before_relaxation": {"source": "a calculated one from the Alexandria database", "space_group": "P-3m1", "cell": {"a": 6.593, "c": 8.558}, "sites": [["Cs", "1a", 0, 0, 0], ["Cs", "2d", "1/3", "2/3", 0.3351], ["K", "1b", 0, 0, 0.5], ["Os", "2d", "1/3", "2/3", 0.7848], ["O", "2d", "1/3", "2/3", 0.9938], ["O", "6i", 0.1859, 0.8141, 0.7019]]}}, "notes_on_the_results": {"notes": ["Without a U, the gap in r²SCAN of a compound with moments on an open d shell can be several times too narrow."]}, "run_times": {"relaxation_and_ground_state": ["The learned potential PET-MAD, first guess at the structure, which DFT may not use (14 atoms): 17 s on 4 vCPUs (AMD EPYC).", "r²SCAN single point, 9 runs: from 7 s (14 atoms, 18 k-points, light settings) to 36 s (14 atoms, 144 k-points, spin-polarised) on 4 vCPUs (Intel Xeon), summing to 2.4 min.", "r²SCAN single point, 5 runs (28 atoms, spin-polarised): from 6 s (24 k-points, light settings) to 33 s (72 k-points) on 16 vCPUs, summing to 70 s.", "r²SCAN relaxation (14 atoms, 36 k-points, spin-polarised, 6 steps): 10 s on 16 vCPUs (Intel Xeon).", "r²SCAN single point with band energies, 3 runs (28 atoms, spin-polarised): from 18 s (12 k-points, bands at 11 k-points) to 72 s (72 k-points, bands at 67 k-points) on 16 vCPUs, summing to 2.6 min.", "r²SCAN+SOC single point with band energies, 2 runs (28 atoms, 12 k-points): 43 s (bands at 11 k-points) and 63 s (with a search for the band edges over many further k-points) on 16 vCPUs (Intel Xeon).", "Together these used 1.7 vCPU-hours."]}}